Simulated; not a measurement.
{"formula": "La2NiPd4Sb3", "space_group": "P-4m2", "property": "Mössbauer parameters", "of": {"nucleus": "121Sb"}, "method": {"name": "r²SCAN", "program": "dft", "known_error": "In our tests its isomer shifts missed 16 measured ones by 0.5 mm/s on average, and its quadrupole couplings missed 83 measured ones of various elements, three of them Sb's, by 10% in the median."}, "notes": ["The parameters are for atoms at rest. Velocities are for the γ ray of 37.13 keV. The coupling is eQVzz, for the ground level's tabulated quadrupole moment Q of −543 mb (Stone, IAEA, INDC(NDS)-0833, 2021). A site's number counts its element's sites in the structure's order.", "The hyperfine field rests on the calculated magnetic order, leaves out its orbital and dipolar parts, and isn't given as a value. At Sb in Pd₂MnSb it was 15% too large (Phys. Rev. C 13, OSTI 7362589).", "The isomer shift is against InSb, from the density at the nucleus by a straight line that is fitted to the measured shifts of 16 sites. In our tests that line put InSb itself at +0.47 mm/s, and not at zero. How well it ranks similar crystals hasn't been tested.", "Spin–orbit coupling is left out, which can move the gradients at and beside Sb. In our tests it moved some heavy elements' by next to nothing, and Bi's in Bi₂Se₃ by over half.", "The gradients are those of the magnetic state, whose order, uneven filling of the orbitals or slight distortion can give a site a gradient or an asymmetry that the structure's symmetry forbids.", "The remaining notes are on the crystal's structure and ground state.", "r²SCAN can give a metal moments that are too large, or that the real one lacks, and can choose the wrong order."], "caution": "The crystal's structure or ground state is in some doubt; see the notes after the results.", "structure": {"cell": {"a": 4.541, "c": 10.468}, "sites": [["La", "2g", 0, 0.5, 0.247], ["Ni", "1a", 0, 0, 0], ["Pd", "1c", 0.5, 0.5, 0.5], ["Pd", "1d", 0, 0, 0.5], ["Pd", "2g", 0, 0.5, 0.8834], ["Sb", "1b", 0.5, 0.5, 0], ["Sb", "2g", 0, 0.5, 0.6352]], "relaxed_in": "r²SCAN", "starting_structure": "a calculated one from the Alexandria database"}, "values": {"sites": {"Sb1": {"isomer_shift_mm_per_s": 1.79, "quadrupole_coupling_mm_per_s": 2.32, "Vzz_1e21_V_per_m2": -5.3, "asymmetry": 0, "Vzz_axis": "along c", "contact_hyperfine_field_T": null}, "Sb2": {"isomer_shift_mm_per_s": 1.89, "quadrupole_coupling_mm_per_s": 1.81, "Vzz_1e21_V_per_m2": -4.14, "asymmetry": 0.65, "Vzz_axis": "at right angles to c", "contact_hyperfine_field_T": null}}, "mean_isomer_shift_mm_per_s": 1.86}, "ground_state": {"method": "r²SCAN", "program": "dft", "energy_above_hull_meV_per_atom": 73, "magnetic_order": "antiferromagnetic", "kind_of_order_is_decided_in_this_method": false}, "notes_on_the_results": {"notes": ["At Sb1 the calculation gives a contact hyperfine field of size 2.7 T.", "At Sb2 the calculation gives a contact hyperfine field of size 0.3 T.", "By Löwdin's projections, Sb1's valence shell holds 1.52 s and 3.67 p electrons, of which the p orbital along the axis of Vzz holds 1.22 electrons, and the two across it 1.23 each on average; Sb2's valence shell holds 1.52 s and 3.63 p electrons, of which the p orbital along the axis of Vzz holds 1.24 electrons, and the two across it 1.19 each on average. These counts move charge from anions to cations, so they compare only between sites with like neighbours, and to about 0.03 electron. In our tests an imbalance of under 0.2 electron followed the gradient poorly. In a few test crystals an s electron was worth about −19 mm/s of shift, and a p electron +1.", "The remaining notes are on the crystal's structure and ground state.", "The magnetic order is undecided, since the lowest states are too close to rank with confidence."]}, "run_times": {"this_property": ["r²SCAN single point with electric field gradients, 2 runs (20 atoms, spin-polarised): 80 s (256 k-points) and 2.3 min (484 k-points) on 16 vCPUs (AMD EPYC).", "r²SCAN single point (20 atoms, 256 k-points, spin-polarised): 2.0 min on 16 vCPUs (AMD EPYC).", "Together these used 90 vCPU-minutes."]}}